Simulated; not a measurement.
{"formula": "RbAuTe", "space_group": "Pmma", "property": "band gap under pressure", "method": {"name": "r²SCAN+rVV10, from cells of slightly less and more volume with the shape and atoms relaxed, at 0 K", "program": "dft", "known_error": "In our tests of r²SCAN on nine mostly stiff crystals without moments, the gap's dE/d ln V was on average 1.0 eV from the measured one and its dE/dP 7 meV per GPa, though a soft crystal's error per GPa can be many times that."}, "notes": ["The slopes leave out spin–orbit coupling, which can change them.", "The remaining notes are on the crystal's structure and ground state.", "Without spin–orbit coupling, a narrow gap in r²SCAN+rVV10 of a compound of Sb, Te, Hg or Tl can be too wide as well as too narrow.", "With spin–orbit coupling a gap in r²SCAN+rVV10 is usually too narrow, so it needn't be nearer the real one than the gap without."], "structure": {"cell": {"a": 5.821, "b": 5.03, "c": 7.258}, "sites": [["Rb", "2e", 0.25, 0, 0.2913], ["Au", "2b", 0, 0.5, 0], ["Te", "2f", 0.25, 0.5, 0.6991]], "relaxed_in": "r²SCAN+rVV10", "starting_structure": "a measured one from the Crystallography Open Database"}, "values": {"gap_slope_with_pressure_meV_per_GPa": -94.5, "gap_slope_with_log_volume_eV": 1.75, "least_direct_gap_slope_with_log_volume_eV": 1.75, "hydrostatic_bulk_modulus_GPa": 18.6}, "ground_state": {"method": "r²SCAN+rVV10", "program": "dft", "energy_above_hull_meV_per_atom": 0, "band_gap_eV": 1.17, "band_gap_with_spin_orbit_eV": 1.03, "magnetic_order": "none"}, "notes_on_the_results": {"notes": ["With 2% less and more volume (steps of 0.02 in ln V), and the shape and atoms relaxed, the pressure changes by +0.39 and −0.35 GPa, which is a bulk modulus of 18.6 GPa. Each 1% of volume changes a by 0.22%, b by 0.50% and c by 0.28%.", "The r²SCAN+rVV10 gap changes by −36 meV when squeezed and by +34 meV when stretched, so dE/d ln V is 1.75 eV and dE/dP is −94.5 meV per GPa.", "The gap stays direct, so the least direct gap has nearly the same slope."]}, "run_times": {"this_property": ["r²SCAN+rVV10 relaxation in a fixed cell, 8 runs (6 atoms, 180 k-points): from 6 s (1 step) to 16 s (4 steps) on 16 vCPUs, summing to 79 s.", "r²SCAN+rVV10 single point with band energies, 3 runs (6 atoms, 48 k-points): from 11 s (bands at 42 k-points) to 12 s (bands at 54 k-points) on 4 vCPUs (AMD EPYC), summing to 35 s.", "Together these used 23 vCPU-minutes."]}}